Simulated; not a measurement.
{"material": "amorphous SiO₂/largely crystalline HfO₂ with an oxide layer of Sn, at 3.6×10¹⁴ cations/cm²", "family": "thinner and thicker dipole layers between amorphous silica and largely crystalline hafnia", "design": {"dopant": "Sn", "codopant": null, "share": 50, "cations": 4}, "added_cations_1e14_per_cm2": {"Sn": 3.63}, "method": "Learned potentials made this structure. NEP89 quenched the two films, and PET-MAD relaxed them, and then, with every mass set to 25 u, melted the middle of the stack at 5000 K, held it at 3200 K for 4.5 ps, cooled it to 1400 K in 9 ps and then to 100 K, and relaxed it. r²SCAN at 500 eV (PAW, Γ point, dipole correction) then relaxed it for up to 12 steps, towards 0.12 eV/Å. Atoms tagged 0 stayed where the potentials put them, and those tagged 2 moved as one body. The undoped stacks' and crystalline oxides' values were calculated beforehand in the DFT code, with the same PAW files. A threshold shift is the vacuum step of a blank, which is the same stack with a layer of HfO₂, less this stack's. The blank's layer has as many cations as this one. What HSE06 adds to the blank is taken from a blank with eight. No cell was tested for whether bonds still join the silica to the hafnia.", "check_against_measurements": "At this dose the method failed its check. With La, Al and Y, mean shifts from the blank were 0.165 V off, where predicting no shift gives 0.166, though the three came out in the measured order. From the stack with no layer, which wasn't the check's zero, they were 0.05 V off. The measured values were interpolated or scaled from other doses, and the other elements and quantities are unchecked at this one. No measured shift was compared for Sn.", "limits": "There is no silicon channel, gate metal or fixed charge, and the layer was put at the interface by hand. The potentials have no explicit long-range electrostatics. PET-MAD's energies favour large dipoles more than r²SCAN's do, so it probably exaggerates differences between layers. The slab's free faces can set its gap. The melt's height is fixed by an assumed volume for each oxide, which the added thickness mostly repeats.", "note": "This is one small glass. Its step scatters from glass to glass by 0.6 to 1.2 V, depending on the layer, so only the mean of many is a prediction. A state's shares are as the DFT code divides it among the atoms, and another division would give other shares.", "zero_of_the_shifts": "The blank only adds HfO₂ to HfO₂, which should shift nothing, yet its vacuum step lies 0.21 ± 0.05 V from that of the stack with no layer, for an unknown cause. So the zero of these shifts is unsure by about that much, and those from the blank were mostly more negative than the measured ones. This layer's mean shift is negative from the blank and positive from the stack with no layer, so the calculation doesn't show which way it moves a threshold.", "threshold_shift_of_all_cells_V": {"mean": -0.082, "standard_error": 0.066, "cells": 118, "mean_from_the_stack_with_no_layer": 0.111}, "r2SCAN": {"vacuum_step_hafnia_less_silica_eV": -1.123, "slab_gap_eV": 2.899, "highest_filled_state_shares": {"Si": 0.0, "O": 0.96, "Hf": 0.04, "Sn": 0.0}, "lowest_empty_state_shares": {"Si": 0.03, "O": 0.57, "Hf": 0.08, "Sn": 0.32}, "threshold_shift_V": -0.621, "largest_force_left_eV_per_angstrom": 0.088, "dopants": {"Sn": {"effective_coordination_number": 5.07, "oxygen_bond_angstrom": 2.053, "share_of_its_oxygens_on_Si": 0.2, "share_of_its_oxygens_on_Hf": 0.9}}, "Si_O_Si_bridges": 43, "oxygens_on_one_Si": 10, "O_O_bonds": 0}, "structure_from_the_learned_potentials": {"cell_angstrom": [10.5, 10.5, 28.0], "elements": "Si O O O O O O Si O Si O O Si O Si Si O O O O O O O Si O Si Si Si O Si O O Si O Si O O O Si Si O O O O O O Si Si O O O O O O Si Si O O O O O Si Si O O O O Si O Si O Si O Hf Hf O Hf Hf Hf O O Hf Hf O O Hf Hf O Hf O O O O O O O Hf O Hf Hf O O O Hf O O O O O O Hf O O Hf O O O Hf O O O Hf O O O Hf O Hf O O O O O O O Hf Hf O Hf Hf O O O O O O O Sn Sn O O Sn Sn O O O", "tags": "000101010101000101100110101010011100000101101001111000110010110010111110122221212221221211212122211112212211221111111222222112211121212112212111111111111111", "positions_angstrom": [[4.192, 7.309, 6.322], [10.113, 2.678, 6.998], [5.676, 0.878, 5.2], [8.284, 9.558, 14.592], [7.445, 2.252, 6.705], [2.709, 4.142, 13.108], [2.158, 2.069, 6.476], [4.526, 0.457, 12.285], [2.629, 6.923, 6.094], [2.384, 2.591, 12.76], [1.363, 6.406, 8.422], [1.317, 5.068, 11.171], [7.486, 5.762, 8.656], [6.693, 7.176, 8.543], [5.198, 10.013, 6.019], [8.551, 0.278, 9.788], [8.448, 8.192, 6.455], [7.702, 5.198, 10.143], [10.415, 9.004, 12.645], [10.499, 6.681, 6.055], [5.989, 3.708, 5.332], [4.283, 0.172, 10.711], [2.475, 9.01, 9.023], [3.377, 1.341, 7.272], [0.354, 8.159, 10.196], [1.363, 6.176, 6.795], [0.374, 9.464, 11.184], [5.959, 2.256, 6.082], [6.07, 1.068, 12.92], [1.162, 3.162, 7.158], [6.44, 9.789, 7.04], [8.488, 5.03, 12.678], [0.976, 3.682, 10.321], [9.913, 0.106, 10.593], [8.837, 1.728, 7.303], [5.156, 6.067, 5.962], [8.263, 9.516, 8.858], [6.666, 4.734, 7.702], [5.213, 7.354, 9.16], [1.523, 5.242, 12.831], [4.788, 8.552, 5.416], [7.515, 2.947, 11.516], [4.786, 5.949, 9.96], [4.737, 2.256, 7.182], [7.354, 0.402, 10.864], [1.644, 3.34, 8.714], [6.424, 5.077, 6.108], [7.473, 1.454, 12.063], [1.637, 1.829, 13.981], [10.323, 0.383, 15.144], [1.605, 2.53, 11.312], [8.926, 6.031, 7.973], [8.643, 1.626, 8.91], [3.774, 10.405, 6.688], [8.823, 0.62, 14.586], [8.466, 4.274, 11.251], [4.245, 7.67, 7.92], [7.83, 5.786, 5.608], [5.042, 8.249, 10.49], [1.404, 4.589, 6.472], [1.92, 6.733, 13.364], [1.731, 7.614, 9.526], [8.938, 6.659, 6.462], [8.978, 0.225, 6.69], [3.804, 1.844, 12.616], [2.813, 1.052, 8.769], [9.833, 3.71, 10.479], [2.877, 10.359, 9.881], [1.836, 10.207, 11.148], [4.234, 6.932, 11.155], [4.546, 6.803, 12.704], [8.029, 9.513, 7.248], [6.052, 2.479, 16.866], [9.532, 1.482, 22.373], [4.284, 9.316, 21.272], [0.785, 7.877, 22.797], [6.032, 1.481, 22.374], [0.764, 3.348, 17.38], [9.532, 6.732, 22.372], [4.258, 9.439, 19.11], [2.534, 8.199, 20.98], [7.781, 9.319, 21.276], [2.533, 6.728, 22.369], [4.395, 6.757, 18.999], [0.779, 5.436, 22.739], [0.783, 4.065, 21.271], [5.85, 5.595, 15.224], [7.778, 5.438, 22.746], [2.637, 0.183, 18.64], [0.785, 9.953, 19.052], [7.784, 2.631, 22.8], [9.148, 9.224, 17.064], [6.033, 2.951, 20.984], [3.088, 9.821, 16.864], [7.784, 7.88, 22.8], [4.282, 7.877, 22.798], [7.781, 4.068, 21.274], [4.093, 1.707, 15.516], [10.4, 8.824, 14.574], [6.074, 0.246, 18.624], [7.657, 9.501, 19.218], [2.533, 2.949, 20.979], [4.28, 2.628, 22.798], [4.234, 8.081, 17.439], [7.778, 0.189, 22.748], [9.521, 0.229, 20.789], [1.896, 9.248, 14.663], [4.306, 1.463, 18.685], [0.785, 2.627, 22.797], [2.528, 0.224, 20.787], [3.386, 7.955, 13.915], [6.43, 7.05, 17.392], [5.982, 9.586, 16.926], [4.113, 2.969, 17.348], [4.249, 4.178, 19.136], [7.313, 6.93, 14.836], [9.814, 4.098, 16.316], [0.783, 9.315, 21.272], [9.531, 8.203, 20.984], [6.028, 0.228, 20.788], [0.779, 0.186, 22.741], [4.282, 4.066, 21.271], [2.529, 5.474, 20.787], [9.9, 1.937, 17.841], [7.847, 1.65, 15.4], [6.033, 6.729, 22.373], [6.027, 5.478, 20.786], [5.967, 5.528, 18.638], [0.3, 4.748, 13.738], [2.395, 7.23, 17.591], [4.283, 0.186, 22.744], [5.09, 4.842, 16.917], [6.034, 8.202, 20.985], [7.665, 1.388, 18.463], [9.52, 5.478, 20.787], [8.085, 3.063, 17.252], [9.341, 0.035, 18.584], [9.532, 2.953, 20.984], [2.533, 1.479, 22.371], [9.117, 5.337, 14.615], [4.282, 5.435, 22.742], [2.082, 1.689, 17.184], [7.569, 4.233, 18.816], [0.977, 4.354, 19.076], [4.428, 7.305, 15.467], [8.708, 1.194, 13.066], [4.171, 9.734, 13.26], [7.525, 8.4, 16.239], [2.647, 5.611, 18.691], [9.889, 7.064, 15.194], [7.509, 4.487, 15.749], [2.357, 0.602, 15.361], [5.91, 2.238, 14.828], [2.677, 7.179, 10.784], [2.557, 4.278, 17.024], [5.492, 3.994, 14.111]]}, "structure_after_r2SCAN": {"cell_angstrom": [10.5, 10.5, 28.0], "elements": "Si O O O O O O Si O Si O O Si O Si Si O O O O O O O Si O Si Si Si O Si O O Si O Si O O O Si Si O O O O O O Si Si O O O O O O Si Si O O O O O Si Si O O O O Si O Si O Si O Hf Hf O Hf Hf Hf O O Hf Hf O O Hf Hf O Hf O O O O O O O Hf O Hf Hf O O O Hf O O O O O O Hf O O Hf O O O Hf O O O Hf O O O Hf O Hf O O O O O O O Hf Hf O Hf Hf O O O O O O O Sn Sn O O Sn Sn O O O", "tags": "000101010101000101100110101010011100000101101001111000110010110010111110122221212221221211212122211112212211221111111222222112211121212112212111111111111111", "positions_angstrom": [[4.192, 7.309, 6.322], [10.113, 2.678, 6.998], [5.676, 0.878, 5.2], [8.081, 9.605, 14.352], [7.445, 2.252, 6.705], [2.56, 4.065, 13.022], [2.158, 2.069, 6.476], [4.438, 0.412, 12.174], [2.629, 6.923, 6.094], [2.264, 2.531, 12.601], [1.363, 6.406, 8.422], [1.212, 5.04, 11.085], [7.486, 5.762, 8.656], [6.693, 7.176, 8.543], [5.198, 10.013, 6.019], [8.556, 0.273, 9.772], [8.448, 8.192, 6.455], [7.64, 5.224, 10.132], [10.264, 9.019, 12.613], [10.499, 6.681, 6.055], [5.989, 3.708, 5.332], [4.271, 0.071, 10.608], [2.422, 8.979, 8.992], [3.377, 1.341, 7.272], [0.34, 8.112, 10.23], [1.363, 6.176, 6.795], [0.323, 9.442, 11.185], [5.959, 2.256, 6.082], [5.958, 1.032, 12.785], [1.162, 3.162, 7.158], [6.44, 9.789, 7.04], [8.327, 4.921, 12.573], [0.882, 3.664, 10.237], [9.932, 0.113, 10.545], [8.837, 1.728, 7.303], [5.156, 6.067, 5.962], [8.263, 9.516, 8.858], [6.666, 4.734, 7.702], [5.213, 7.354, 9.16], [1.362, 5.154, 12.749], [4.788, 8.552, 5.416], [7.356, 2.903, 11.303], [4.762, 5.897, 9.88], [4.737, 2.256, 7.182], [7.319, 0.332, 10.801], [1.644, 3.34, 8.714], [6.424, 5.077, 6.108], [7.351, 1.448, 11.932], [1.449, 1.73, 13.74], [10.131, 0.427, 15.041], [1.482, 2.48, 11.178], [8.926, 6.031, 7.973], [8.643, 1.626, 8.91], [3.774, 10.405, 6.688], [8.66, 0.648, 14.415], [8.361, 4.196, 11.144], [4.245, 7.67, 7.92], [7.83, 5.786, 5.608], [5.064, 8.152, 10.553], [1.404, 4.589, 6.472], [1.764, 6.641, 13.241], [1.71, 7.587, 9.542], [8.938, 6.659, 6.462], [8.978, 0.225, 6.69], [3.684, 1.798, 12.427], [2.813, 1.052, 8.769], [9.738, 3.676, 10.382], [2.829, 10.322, 9.84], [1.817, 10.148, 11.14], [4.241, 6.802, 11.132], [4.484, 6.614, 12.697], [8.029, 9.513, 7.248], [5.807, 2.448, 16.657], [9.254, 1.465, 22.002], [4.006, 9.298, 20.901], [0.508, 7.86, 22.426], [5.755, 1.463, 22.003], [0.522, 3.317, 17.042], [9.254, 6.714, 22.001], [4.022, 9.453, 18.774], [2.256, 8.182, 20.609], [7.504, 9.301, 20.904], [2.256, 6.711, 21.998], [4.102, 6.72, 18.668], [0.502, 5.419, 22.368], [0.505, 4.048, 20.9], [5.577, 5.589, 14.781], [7.5, 5.421, 22.374], [2.388, 0.195, 18.322], [0.528, 9.936, 18.685], [7.506, 2.614, 22.428], [8.965, 9.136, 16.723], [5.756, 2.934, 20.613], [2.901, 9.824, 16.573], [7.507, 7.863, 22.429], [4.005, 7.86, 22.427], [7.504, 4.051, 20.902], [3.896, 1.704, 15.223], [10.163, 8.822, 14.563], [5.815, 0.32, 18.273], [7.39, 9.508, 18.827], [2.256, 2.931, 20.607], [4.003, 2.61, 22.427], [4.015, 8.085, 17.158], [7.5, 0.172, 22.377], [9.243, 0.212, 20.417], [1.68, 9.18, 14.479], [4.029, 1.483, 18.376], [0.508, 2.61, 22.426], [2.251, 0.207, 20.416], [3.156, 7.931, 13.706], [6.156, 7.143, 17.188], [5.744, 9.658, 16.564], [3.841, 2.989, 17.024], [3.982, 4.179, 18.764], [7.073, 6.939, 14.606], [9.522, 4.09, 16.087], [0.506, 9.298, 20.9], [9.254, 8.186, 20.613], [5.751, 0.211, 20.417], [0.502, 0.169, 22.37], [4.005, 4.049, 20.9], [2.252, 5.457, 20.415], [9.678, 1.93, 17.571], [7.643, 1.646, 15.222], [5.756, 6.712, 22.002], [5.749, 5.46, 20.415], [5.691, 5.519, 18.269], [0.136, 4.66, 13.642], [2.129, 7.281, 17.276], [4.006, 0.169, 22.372], [4.831, 4.853, 16.504], [5.756, 8.185, 20.613], [7.455, 1.405, 18.214], [9.243, 5.461, 20.416], [7.848, 3.072, 17.013], [9.098, 0.024, 18.255], [9.255, 2.936, 20.613], [2.256, 1.462, 22.0], [8.911, 5.303, 14.459], [4.005, 5.418, 22.371], [1.866, 1.69, 16.871], [7.294, 4.25, 18.531], [0.709, 4.336, 18.72], [4.194, 7.306, 15.226], [8.605, 1.294, 12.927], [4.039, 9.715, 13.162], [7.253, 8.419, 15.972], [2.348, 5.628, 18.321], [9.683, 7.018, 15.012], [7.221, 4.482, 15.473], [2.199, 0.551, 15.096], [5.735, 2.24, 14.615], [2.688, 7.153, 10.789], [2.28, 4.298, 16.671], [5.356, 3.913, 13.732]]}, "run_times": ["melt and quench of 2 cells with the learned potential PET-MAD, 64 runs (156 atoms): 2,024 to 5,084 s each on 4 vCPUs (AMD EPYC, Intel Xeon).", "r²SCAN relaxation, 128 runs (156 atoms): 91 to 918 s each on 16 vCPUs (AMD EPYC, Intel Xeon).", "HSE06 single point, 4 runs (156 atoms): 401 to 711 s each on 16 vCPUs (AMD EPYC, Intel Xeon)."]}